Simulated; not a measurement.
{"formula": "Ta2NbIr3", "space_group": "Imma", "property": "electric field gradients and quadrupole couplings", "method": {"name": "r²SCAN", "program": "dft", "known_error": "These runs use's own PAW data, which differ from the ground state's."}, "notes": ["The gradients are for atoms at rest. Vzz is the tensor's principal value of largest size. A coupling is the size of eQVzz/h, for the isotope's tabulated quadrupole moment Q (Stone, IAEA, INDC(NDS)-0833, 2021). A site's number counts its element's sites in the structure's order.", "Spin–orbit coupling is left out, which can move the gradients at and beside Ta and Ir. In our tests it moved some heavy elements' by next to nothing, and Bi's in Bi₂Se₃ by over half."], "caution": "Some of these results are doubtful; see the notes after them.", "values": {"sites": {"Ta1": {"Vzz_1e21_V_per_m2": -6.48, "asymmetry": 0.27, "isotope": "181Ta", "quadrupole_coupling_size_MHz": 497, "highest_NQR_line_MHz": 106}, "Ta2": {"Vzz_1e21_V_per_m2": 4.89, "asymmetry": 0.08, "isotope": "181Ta", "quadrupole_coupling_size_MHz": 375, "highest_NQR_line_MHz": 80.2}, "Nb": {"Vzz_1e21_V_per_m2": -1.91, "asymmetry": 0.75, "isotope": "93Nb", "quadrupole_coupling_size_MHz": 14.8, "highest_NQR_line_MHz": 2.35}, "Ir1": {"Vzz_1e21_V_per_m2": -11.1, "asymmetry": 0.1, "Vzz_axis": "at 62° to its shortest bond (to Ta)", "isotope": "191Ir", "quadrupole_coupling_size_MHz": 220, "highest_NQR_line_MHz": 110}, "Ir2": {"Vzz_1e21_V_per_m2": 3.79, "asymmetry": 0.25, "Vzz_axis": "at 56° to its shortest bond (to Ta)", "isotope": "191Ir", "quadrupole_coupling_size_MHz": 74.7, "highest_NQR_line_MHz": 37.7}}}, "structure": {"cell": {"a": 4.143, "b": 7.573, "c": 12.187}, "sites": [["Ta", "4e", 0, 0.25, 0.1547], ["Ta", "4e", 0, 0.25, 0.5212], ["Nb", "4e", 0, 0.25, 0.8243], ["Ir", "4a", 0, 0, 0], ["Ir", "8h", 0, 0.0236, 0.3338]], "relaxed_in": "r²SCAN", "starting_structure": "a calculated one from the Alexandria database"}, "ground_state": {"method": "r²SCAN", "program": "dft", "energy_above_hull_meV_per_atom": 0, "magnetic_order": "none"}, "notes_on_the_results": {"notes": ["At Ir2, a coarser mesh of k-points changes the gradient by 8%.", "By Löwdin's projections in the DFT code, Ir1's d orbitals hold 7.90 electrons, and dxy + dx²−y² − (dxz + dyz)/2 − dz² is −0.08, with z along the axis of Vzz; Ir2's d orbitals hold 7.90 electrons, and dxy + dx²−y² − (dxz + dyz)/2 − dz² is +0.02, with z along the axis of Vzz. These counts move charge from anions to cations, so they compare only between sites with like neighbours, and to about 0.03 electron. A positive imbalance makes Vzz more positive, but uneven p orbitals, which aren't counted, often outweigh it.", "The gradient at Ir1 and Ir2 is less sure than the known error says.", "At Ta1, Ta2 and Nb, a coarser mesh of k-points may change the gradient by up to a quarter, or by 0.04 × 10²¹ V/m² where it is small."]}, "run_times": {"this_property": ["r²SCAN single point with electric field gradients (12 atoms, 1,080 k-points): 3.0 min on 4 vCPUs (Intel Xeon).", "r²SCAN single point with electric field gradients on a coarser k-mesh as a check (12 atoms, 480 k-points): 56 s on 4 vCPUs (Intel Xeon).", "r²SCAN single point (12 atoms, 480 k-points): 17 s on 16 vCPUs (AMD EPYC).", "Together these used 20 vCPU-minutes."]}}